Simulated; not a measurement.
{"formula": "AuTe2I", "space_group": "Pmma", "property": "phonon-limited electrical resistivity", "method": {"name": "An attempt at harmonic phonons and their coupling to the electrons by linear response in PBEsol, with spin–orbit coupling, and then at the Boltzmann equation, whose result our own script scales to the converged plasma energy", "program": "dft"}, "notes": ["The DFT code relaxed the crystal again in PBEsol, where its volume is 3.5% smaller and its cell's proportions change by 3%. Linear response gave its harmonic phonons and their coupling to the electrons, with spin–orbit coupling, on a mesh that stands for a supercell 12 Å wide. The electrons' smearing of 0.4 eV, with which the phonons were calculated, can hide a weak charge-density wave. For the sums over the Fermi surface, the phonons and their coupling were interpolated onto a much denser mesh.", "The second relaxation and the linear response have no dispersion forces.", "The second relaxation has no spin–orbit coupling.", "It's in PBEsol since we don't run r²SCAN's linear response with spin–orbit coupling."], "caution": "Some of these results are doubtful; see the notes after them.", "values": {"resistivity_300K_microohm_cm": null}, "structure": {"cell": {"a": 12.763, "b": 4.075, "c": 4.764}, "sites": [["Au", "2a", 0, 0, 0], ["Te", "4j", 0.0811, 0.5, 0.3036], ["I", "2e", 0.25, 0, 0.7709]], "relaxed_in": "r²SCAN+rVV10", "starting_structure": "a measured one from the Crystallography Open Database"}, "ground_state": {"method": "r²SCAN+rVV10", "program": "dft", "energy_above_hull_meV_per_atom": 0, "magnetic_order": "none"}, "notes_on_the_results": {"notes": ["No value is given. It is a semimetal or a poor metal, with a plasma energy of 1.3 eV in PBEsol, whose few carriers depend too much on the functional and the mesh.", "The run's numbers follow all the same. They may be far off.", "By the Boltzmann equation, phonons give a perfect crystal 103 μΩ cm at 300 K, as the inverse of its mean conductivity. It is 272 along a, 53.0 along b and 151 along c.", "Carriers, in PBEsol: a plasma energy of 1.32 eV, 0.13 states per eV per atom at the Fermi level, and a root mean square speed of 0.39 × 10⁶ m/s. The plasma energy is a root mean square over directions. It is 0.806 along a, 1.86 along b and 1.05 along c.", "Scattering: λ = 0.13, and λ_tr = 0.14 with each collision counted by how much it turns the current. Half of λ_tr comes from phonons under 6.3 meV. The lifetime, by Drude's formula, is 27.5 fs.", "In μΩ cm, the resistivity is 1207 λ_tr over the square of the plasma energy in eV, times 0.99 for how fully 300 K excites the phonons, and times 1.03 for the rest: the current favours the states that scatter least, and the bands change within kT of the Fermi level. With only the temperature and the phonons' excitation changed, as in Ziman's formula, it rises by 0.342% per K at 300 K, and falls to 22.8 μΩ cm at 77 K, where that formula errs high. Half of the resistivity at 77 K comes from phonons under 5.6 meV.", "The mean free path, weighted by the current, is 13.2 nm. A square wire 8 nm wide along b, the best of three directions at right angles, would have 73.1 μΩ cm, if its walls scatter every electron diffusely. Wires in other directions may differ: in our two tests on cubic metals, they gave up to 7% more in NiAl, and about twice as much in ReO₃.", "By Drude's formula, the resistivity is scaled from the plasma energy on the Fermi surface's mesh to the converged one. The mean free path isn't scaled, and its change with the mesh isn't given. With an eighth of the points on the mesh for the Fermi surface, the resistivity comes out 5% lower, and changes by up to 7% along single directions, and the wire's differs by 4%. That is usually mostly the coarser mesh's own error, and no error bar. The density of states on the mesh for the Fermi surface is 3% below the converged one, so λ is probably about as much too low. The figure that is given for the states at the Fermi level is the converged one, and not the mesh's. The phonons' own mesh wasn't refined. The phonons were calculated directly at none of the wavevectors that would double the primitive cell, so an instability there could be missed. The usual correction of the interpolated phonons, from a finer mesh of k-points, couldn't be had, so they are interpolated plainly, which can put λ a fifth or more off.", "The remaining notes are on the crystal's structure and ground state.", "Spin–orbit coupling takes the ground state's density of states at the Fermi level from 0.08 to 0.11 per eV per atom."], "on_the_method": {"known_error": "In our tests on 16 heavy metals it gave 0.6 to 1.3 times the measured resistivities, and typically 0.85 times. Those runs had passed the checks that this one failed."}}, "run_times": {"this_property": ["PBEsol single point (8 atoms, 40 k-points): 14 s on 4 vCPUs (Intel Xeon).", "PBEsol relaxation (8 atoms, 168 k-points, 8 steps): 69 s on 4 vCPUs (Intel Xeon).", "PBEsol relaxation (8 atoms, 378 k-points, 5 steps): 20 s on 16 vCPUs (Intel Xeon).", "PBEsol+SOC DFPT electron–phonon coupling with its ground state, Boltzmann resistivity and Eliashberg equations (8 atoms, 243 k-points, 9-point q-mesh, 4,608-point fine k- and q-mesh): 2.4 h on 60 vCPUs (Intel Xeon).", "Together these used 144 vCPU-hours."]}}